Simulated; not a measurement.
{"subject": "A step of wet etching: the Si–Si bond of SiH₂(OH)–Si(SiH₃)₃, attacked in water by H₂O₂, as an oxidant, with 3 further water molecules", "context": "The cluster is a free molecule that stands for one site of silicon, with no lattice to hold it. The etchant is met in peroxide baths. Clusters and etchants are crossed systematically, so this needn't be a workable etch, and one step's rate isn't a film's etch rate.", "cluster_smiles": "O[SiH2:1][Si:2]([SiH3])([SiH3])[SiH3]", "etchant_smiles": "[OH:3][OH:4]", "numbered_atoms": "1 is the centre, 2 leaves it, and 3 or an atom like it attacks, and parts from 4. Protons on N, O, S and halogens are free to move, so the names are of the starting forms.", "total_charge": 0, "method": {"search": "A learned potential (OrbMol-v2), with a correction for the solvent that we fitted to DFT, searched at random for the complexes, intermediates and saddles, with protons passing directly or by way of the other molecules. It kept only paths on which the named etchant breaks the named bond, though a water may bind the centre too, and which leave the cluster's other bonds whole. So an attack by another of the molecules, on another bond or on a capping group may be faster. Most of that search ran on a quicker network that we taught to copy the potential, which then refined the lowest. All structures are closed shells, so no path by way of radicals, or of the solid's own electrons and holes, was searched.", "structures_and_vibrations": "B3LYP-D4 in PySCF, in a C-PCM continuum of water with SMD's radii (but at least 2 Å for metals), then converged the lowest candidates, followed each saddle downhill to both its ends by relaxations in short steps, and gave the vibrations, by differences of its forces. Its basis is def2-SVP on H to F, and def2-TZVP on heavier atoms without the main groups' f functions, with diffuse functions on N, chalcogens and halogens. Every structure, vibration and energy here is from DFT or beyond. ", "energies": "Final energies are single points by PySCF, in the def2-TZVPD basis with density fitting, in SMD's continuum of water at 25 °C, with SMD18's radii for Br and I and at least 2 Å for each metal. Elements past Kr have def2's scalar-relativistic core potentials, and there is no other relativity, no spin–orbit coupling and no counterpoise correction. The second continuum is C-PCM, with 1.2 times the van der Waals radii (1.32 Å for H, and at least 2.4 Å for metals) and no surface tensions. The values in a vacuum are on the same structures. There most ions with two or more negative charges don't bind their last electrons, which only the basis holds in. CCSD(T) is a composite estimate of its basis limit in a vacuum, with ωB97M-V's solvation energy added: Hartree–Fock in quadruple zeta, MP2's correlation extrapolated from triple and quadruple zeta (both by PySCF), and Psi4's DLPNO-CCSD(T) less its local MP2 in triple zeta, with its normal cut-offs, but for a tight one on pairs and looser ones on triples. The bases are jun-cc-pV(n+d)Z for H, B to F and Al to Cl, cc-pwCVnZ for the d block, and aug-cc-pwCVnZ less its highest diffuse shell for the heavier p block, with core potentials from Cu on. The d block's outer cores and the heavier p block's d shells are correlated, and other cores are frozen. On 14 small reactions of ours, the local approximation was 0.014 eV (0.6% of their mean size) from canonical CCSD(T) on average, and at most 0.04 eV (3%), and bound every complex a little too weakly.", "charges_and_bond_orders": "Charges, Wiberg's bond orders (both in intrinsic atomic orbitals) and frontier levels are ωB97M-V's in SMD. Atoms are numbered by their lines in that point's own structure, and angles are in degrees.", "free_energies": "A free energy adds to each method's energy the zero-point and thermal terms of a rigid rotor and harmonic oscillator, with Grimme's free-rotor entropy for soft modes, at 1 mol/L. Each state is the lowest arrangement that was found for it, with no symmetry number or entropy of conformers, so values are for one bond. Changes of conformer and of hydrogen bonds, the moves of protons away from an intermediate's centre or within the reactants' and products' complexes, and a metal's uptake of water are all taken to be fast.", "barriers_and_rates": "The barrier is the largest rise in free energy along the path, from the separate reactants, their complex, or any intermediate that is reached before that rise's top. B3LYP-D4, with estimated thermal terms, judges which minima off the path are so reached. But where such a minimum seemed deep enough to raise the barrier, and its way in lay within about 30 kJ/mol of that top, ωB97M-V at 25 °C settles it for all methods. Every method's barrier is along the path that is lowest by ωB97M-V, which needn't be its own lowest. Rates are Eyring's, with no tunnelling or recrossing. The continuum is that of pure water at 25 °C at every temperature, which is a rough stand-in for a hot or concentrated bath, and its own entropy is counted in the energy. Bringing molecules together costs a gas's entropy here, so a barrier from the separate reactants probably grows too fast with temperature, by roughly 15 kJ/mol in 100 K, and these rates give no reliable activation energy."}, "known_errors": "These calculations missed their check against measurements, in every method. On 31 measured rates of molecules in water, ωB97M-V's barriers are 13 kJ/mol (17%) off on average, which is over a hundredfold in rate. It orders 49 of 53 clearly different pairs of molecules' rates rightly, but its differences are about as far off as the measured ones are large. Against 19 etch rates of Si, Ge and their compounds, each taken as one site's barrier, it's 27 kJ/mol (30%) off, and orders only 16 of 21 clear pairs rightly, so it doesn't predict selectivities. Its 22 activation energies are 30 kJ/mol (51%) too low on average. No molecule tested an oxidation, fluoride's attack on Si, or any bond of Si or Ge but Si–O, and nothing tested HfO₂, ZrO₂, a low-k film or any III–V compound but AlN. For Si–Si and Si–H bonds, ωB97M-V's barriers are 4 kJ/mol (5%) off on average against five etch rates of silicon, in baths with no oxidant. In our oxidations by peroxides, ωB97M-V is on average 14 kJ/mol (about 12% of the barrier) above CCSD(T) at 100 highest saddles whose O–O is over 1.7 Å, by up to 49, but on average level with it at 292 shorter ones. So a barrier with a long O–O is probably too high, and its choice between two mechanisms with unlike O–O lengths is unreliable. The products' complex is the lowest oxidised form that was found, which may lie further steps beyond the last saddle. In our own tests, three new searches in place of the one, with an earlier and less thorough way of following them up, moved 102 barriers by 4 kJ/mol (6%) on average, 13 of them by over 10, and by at most 26. Converging and vibrating the structures again in a triple-zeta basis on every atom moved 21 smaller cases' barriers by 1.2 kJ/mol (1.4%) on average, and by at most 4. The forces leave out the grid's response. Adding it, on a finer grid, moved 34 structures' free energies by 0.3 kJ/mol on average (0.4% of a typical barrier), and by at most 3.", "separate_reactants": {"about": "The zero of every level is the cluster alone at 1 mol/L, and the etchant together with its waters at 1 mol/L, each in the continuum.", "cluster": {"centre": "Si2", "centre's_charge": 0.9, "centre's_neighbours": [{"atoms": "Si2–Si3", "group": "Si(Si)(Si)(Si), which leaves", "length_ang": 2.339, "bond_order": 0.96, "charge": -0.23}, {"atoms": "Si2–O1", "group": "OH", "length_ang": 1.668, "bond_order": 0.75, "charge": -0.91, "hydrogen_bonds_accepted": 0, "angle_from_the_leaving_atom": 106}, {"atoms": "Si2–H8", "group": "H", "length_ang": 1.489, "bond_order": 0.91, "charge": -0.17, "angle_from_the_leaving_atom": 111}, {"atoms": "Si2–H9", "group": "H", "length_ang": 1.489, "bond_order": 0.91, "charge": -0.17, "angle_from_the_leaving_atom": 111}], "highest_filled_eV": -9.664, "lowest_empty_eV": 0.653}, "etchant_with_its_waters": {"molecules": "H₂O₂ + 3 H₂O", "highest_filled_eV": -10.452}}, "mechanism": "oxidation in several steps", "lowest_path_found": [{"point": "the reactants' complex", "molecules": "Si₅H₁₂O + H₂O₂ + 3 H₂O", "free_energy_at_25_C_kJ_per_mol": {"ωB97M-V": 22.4, "PBE0-D3(BJ)": 16.1, "r²SCAN-D4": 14.6, "LC-ωPBE-D3(BJ)": 22.6, "ωB97M-V in C-PCM": 25.1}, "energy_without_thermal_terms_by_ωB97M-V_kJ_per_mol": -36.2, "centre": "Si2", "centre's_charge": 0.89, "centre's_neighbours": [{"atoms": "Si2–Si3", "group": "Si(Si)(Si)(Si), which leaves", "length_ang": 2.347, "bond_order": 0.95, "charge": -0.25}, {"atoms": "Si2–O1", "group": "OH", "length_ang": 1.667, "bond_order": 0.74, "charge": -0.87, "hydrogen_bonds_accepted": 2, "angle_from_the_leaving_atom": 110}, {"atoms": "Si2–H13", "group": "H", "length_ang": 1.488, "bond_order": 0.91, "charge": -0.16, "angle_from_the_leaving_atom": 111}, {"atoms": "Si2–H14", "group": "H", "length_ang": 1.484, "bond_order": 0.93, "charge": -0.15, "angle_from_the_leaving_atom": 111}]}, {"point": "saddle 1", "what": "Between the two ends of its descents, Si2–O8 forms and H25 moves from O8 to O10.", "unstable_mode_per_cm": "348i", "that_mode_mostly_changes": ["O8–H25", "O10–H25"], "free_energy_at_25_C_kJ_per_mol": {"ωB97M-V": 74.2, "PBE0-D3(BJ)": 69.3, "r²SCAN-D4": 56.0, "LC-ωPBE-D3(BJ)": 78.1, "ωB97M-V in C-PCM": 77.2}, "energy_without_thermal_terms_by_ωB97M-V_kJ_per_mol": 11.2, "centre": "Si2", "centre's_charge": 0.92, "centre's_neighbours": [{"atoms": "Si2–Si3", "group": "Si(Si)(Si)(Si), which leaves", "length_ang": 2.367, "bond_order": 0.89, "charge": -0.24}, {"atoms": "Si2–O1", "group": "OH", "length_ang": 1.716, "bond_order": 0.66, "charge": -0.86, "hydrogen_bonds_accepted": 1, "angle_from_the_leaving_atom": 125}, {"atoms": "Si2–O8", "group": "O(O)", "length_ang": 1.999, "bond_order": 0.32, "charge": -0.47, "hydrogen_bonds_accepted": 1, "angle_from_the_leaving_atom": 85}, {"atoms": "Si2–H13", "group": "H", "length_ang": 1.532, "bond_order": 0.8, "charge": -0.26, "angle_from_the_leaving_atom": 93}, {"atoms": "Si2–H14", "group": "H", "length_ang": 1.488, "bond_order": 0.88, "charge": -0.19, "angle_from_the_leaving_atom": 116}], "other_changing_bonds": [{"atoms": "O8–H25", "length_ang": 1.299, "bond_order": 0.35}, {"atoms": "O10–H25", "length_ang": 1.14, "bond_order": 0.49}]}, {"point": "intermediate 1", "what": "an adduct", "molecules": "Si₅H₁₃O₃⁻ + H₃O⁺ + 2 H₂O", "free_energy_at_25_C_kJ_per_mol": {"ωB97M-V": 70.8, "PBE0-D3(BJ)": 65.6, "r²SCAN-D4": 54.1, "LC-ωPBE-D3(BJ)": 74.5, "ωB97M-V in C-PCM": 78.1}, "energy_without_thermal_terms_by_ωB97M-V_kJ_per_mol": 7.5, "centre": "Si2", "centre's_charge": 0.95, "centre's_neighbours": [{"atoms": "Si2–Si3", "group": "Si(Si)(Si)(Si), which leaves", "length_ang": 2.373, "bond_order": 0.86, "charge": -0.24}, {"atoms": "Si2–O1", "group": "OH", "length_ang": 1.725, "bond_order": 0.64, "charge": -0.87, "hydrogen_bonds_accepted": 1, "angle_from_the_leaving_atom": 126}, {"atoms": "Si2–O8", "group": "O(O)", "length_ang": 1.902, "bond_order": 0.39, "charge": -0.51, "hydrogen_bonds_accepted": 1, "angle_from_the_leaving_atom": 86}, {"atoms": "Si2–H13", "group": "H", "length_ang": 1.543, "bond_order": 0.78, "charge": -0.28, "angle_from_the_leaving_atom": 91}, {"atoms": "Si2–H14", "group": "H", "length_ang": 1.493, "bond_order": 0.88, "charge": -0.2, "angle_from_the_leaving_atom": 117}], "imaginary_modes_counted_as_real_per_cm": ["110i"]}, {"point": "saddle 2", "what": "Between the two ends of its descents, H27 moves from O9 to O11 and H30 moves from O11 to O1.", "unstable_mode_per_cm": "440i", "that_mode_mostly_changes": ["O11–H27", "O9–H27"], "free_energy_at_25_C_kJ_per_mol": {"ωB97M-V": 69.4, "PBE0-D3(BJ)": 63.6, "r²SCAN-D4": 51.5, "LC-ωPBE-D3(BJ)": 69.6, "ωB97M-V in C-PCM": 78.1}, "energy_without_thermal_terms_by_ωB97M-V_kJ_per_mol": 10.0, "note": "By ωB97M-V, with the thermal terms, it lies under a neighbouring minimum, and so is no barrier from that side.", "centre": "Si2", "centre's_charge": 0.92, "centre's_neighbours": [{"atoms": "Si2–Si3", "group": "Si(Si)(Si)(Si), which leaves", "length_ang": 2.393, "bond_order": 0.85, "charge": -0.25}, {"atoms": "Si2–O1", "group": "OH", "length_ang": 1.811, "bond_order": 0.51, "charge": -0.89, "hydrogen_bonds_accepted": 1, "angle_from_the_leaving_atom": 93}, {"atoms": "Si2–O8", "group": "O(O)", "length_ang": 1.873, "bond_order": 0.45, "charge": -0.54, "hydrogen_bonds_accepted": 1, "angle_from_the_leaving_atom": 82}, {"atoms": "Si2–H13", "group": "H", "length_ang": 1.488, "bond_order": 0.89, "charge": -0.2, "angle_from_the_leaving_atom": 130}, {"atoms": "Si2–H14", "group": "H", "length_ang": 1.49, "bond_order": 0.9, "charge": -0.19, "angle_from_the_leaving_atom": 114}], "other_changing_bonds": [{"atoms": "O1–H30", "length_ang": 1.546, "bond_order": 0.18}, {"atoms": "O9–H27", "length_ang": 1.162, "bond_order": 0.47}, {"atoms": "O11–H27", "length_ang": 1.264, "bond_order": 0.37}, {"atoms": "O11–H30", "length_ang": 1.027, "bond_order": 0.66}]}, {"point": "intermediate 2", "what": "an adduct", "molecules": "Si₅H₁₄O₃ + 3 H₂O", "free_energy_at_25_C_kJ_per_mol": {"ωB97M-V": 35.6, "PBE0-D3(BJ)": 39.8, "r²SCAN-D4": 35.4, "LC-ωPBE-D3(BJ)": 39.9, "ωB97M-V in C-PCM": 37.4}, "energy_without_thermal_terms_by_ωB97M-V_kJ_per_mol": -23.9, "centre": "Si2", "centre's_charge": 0.84, "centre's_neighbours": [{"atoms": "Si2–Si3", "group": "Si(Si)(Si)(Si), which leaves", "length_ang": 2.352, "bond_order": 0.94, "charge": -0.21}, {"atoms": "Si2–O1", "group": "OH₂", "length_ang": 2.357, "bond_order": 0.19, "charge": -0.75, "hydrogen_bonds_accepted": 0, "angle_from_the_leaving_atom": 87}, {"atoms": "Si2–O7", "group": "O(O)", "length_ang": 1.756, "bond_order": 0.58, "charge": -0.54, "hydrogen_bonds_accepted": 1, "angle_from_the_leaving_atom": 94}, {"atoms": "Si2–H13", "group": "H", "length_ang": 1.473, "bond_order": 0.92, "charge": -0.16, "angle_from_the_leaving_atom": 123}, {"atoms": "Si2–H14", "group": "H", "length_ang": 1.478, "bond_order": 0.92, "charge": -0.15, "angle_from_the_leaving_atom": 116}]}, {"point": "saddle 3", "what": "Between the two ends of its descents, Si3–O7 forms, Si2–Si3 breaks, O7–O8 breaks and H12 moves from O1 to O8.", "unstable_mode_per_cm": "457i", "that_mode_mostly_changes": ["O7–O8", "Si3–O7"], "free_energy_at_25_C_kJ_per_mol": {"ωB97M-V": 86.0, "PBE0-D3(BJ)": 69.3, "r²SCAN-D4": 37.5, "LC-ωPBE-D3(BJ)": 107.6, "ωB97M-V in C-PCM": 86.2}, "energy_without_thermal_terms_by_ωB97M-V_kJ_per_mol": 25.6, "centre": "Si2", "centre's_charge": 1.04, "centre's_neighbours": [{"atoms": "Si2–Si3", "group": "Si(Si)(Si)(Si), which leaves", "length_ang": 2.482, "bond_order": 0.65, "charge": -0.19}, {"atoms": "Si2–O1", "group": "OH₂", "length_ang": 1.879, "bond_order": 0.42, "charge": -0.73, "hydrogen_bonds_accepted": 0, "angle_from_the_leaving_atom": 162}, {"atoms": "Si2–O7", "group": "O(O)", "length_ang": 1.7, "bond_order": 0.68, "charge": -0.59, "hydrogen_bonds_accepted": 0, "angle_from_the_leaving_atom": 72}, {"atoms": "Si2–H13", "group": "H", "length_ang": 1.481, "bond_order": 0.88, "charge": -0.19, "angle_from_the_leaving_atom": 100}, {"atoms": "Si2–H14", "group": "H", "length_ang": 1.487, "bond_order": 0.86, "charge": -0.2, "angle_from_the_leaving_atom": 94}], "other_changing_bonds": [{"atoms": "Si3–O7", "length_ang": 2.545, "bond_order": 0.15}, {"atoms": "O7–O8", "length_ang": 1.645, "bond_order": 0.79}]}, {"point": "the products' complex", "molecules": "Si₅H₁₂O₂ + 4 H₂O", "free_energy_at_25_C_kJ_per_mol": {"ωB97M-V": -480.9, "PBE0-D3(BJ)": -459.5, "r²SCAN-D4": -473.6, "LC-ωPBE-D3(BJ)": -469.4, "ωB97M-V in C-PCM": -481.2}, "energy_without_thermal_terms_by_ωB97M-V_kJ_per_mol": -546.4, "centre": "Si2", "centre's_charge": 1.36, "centre's_neighbours": [{"atoms": "Si2–Si3", "group": "Si(O)(Si)(Si)(Si), which leaves", "length_ang": 3.097, "bond_order": 0, "charge": 0.47}, {"atoms": "Si2–O1", "group": "OH", "length_ang": 1.636, "bond_order": 0.8, "charge": -0.93, "hydrogen_bonds_accepted": 0}, {"atoms": "Si2–O7", "group": "O(Si)", "length_ang": 1.656, "bond_order": 0.71, "charge": -0.99, "hydrogen_bonds_accepted": 1}, {"atoms": "Si2–H13", "group": "H", "length_ang": 1.477, "bond_order": 0.88, "charge": -0.19}, {"atoms": "Si2–H14", "group": "H", "length_ang": 1.477, "bond_order": 0.88, "charge": -0.19}]}], "barrier": {"at_25_C_kJ_per_mol": {"ωB97M-V": 86.0, "PBE0-D3(BJ)": 69.3, "r²SCAN-D4": 56.0, "LC-ωPBE-D3(BJ)": 107.6, "ωB97M-V in C-PCM": 86.2}, "range_over_the_methods_kJ_per_mol": 51.6, "that_range_as_percent_of_ωB97M-V's_barrier": 60, "by_ωB97M-V_it_runs": "from the separate reactants to saddle 3", "its_parts_by_ωB97M-V_kJ_per_mol": {"energy_in_a_vacuum": -15.9, "the_continuum": 41.5, "zero_point_energy": 3.8, "thermal_enthalpy": -2.1, "minus_T_times_entropy": 58.7}, "the_same_rise_by_the_structures'_B3LYP-D4_kJ_per_mol": 77.6}, "rates": [{"celsius": 25, "barrier_by_ωB97M-V_kJ_per_mol": 86.0, "log10_of_the_rate_per_second_with_1_mol_per_L_of_etchant": {"ωB97M-V": -2.3, "PBE0-D3(BJ)": 0.6, "r²SCAN-D4": 3.0, "LC-ωPBE-D3(BJ)": -6.0, "ωB97M-V in C-PCM": -2.3}, "log10_of_the_dilute_rate_constant_from_the_separate_reactants_by_ωB97M-V_L_per_mol_s": -2.3}, {"celsius": 80, "barrier_by_ωB97M-V_kJ_per_mol": 97.0, "log10_of_the_rate_per_second_with_1_mol_per_L_of_etchant": {"ωB97M-V": -1.5, "PBE0-D3(BJ)": 0.9, "r²SCAN-D4": 2.8, "LC-ωPBE-D3(BJ)": -4.7, "ωB97M-V in C-PCM": -1.5}}], "net_reaction": {"about": "That bond's reaction with the neutral reagent, between separate molecules in the continuum with no explicit water, each at 1 mol/L but for water, which is pure. The path's own products may differ from these, as by taking up water. Against eight measured equilibria, ωB97M-V's net reactions are 28 kJ/mol (109%) too favourable for the four in which HF replaces a borate's OH, and 6 (47%) off on average for the rest.", "smiles": "OO + O[SiH2][Si]([SiH3])([SiH3])[SiH3] >> O + O[SiH2]O[Si]([SiH3])([SiH3])[SiH3]", "free_energy_at_25_C_kJ_per_mol": {"ωB97M-V": -498.2, "PBE0-D3(BJ)": -472.3, "r²SCAN-D4": -486.6, "LC-ωPBE-D3(BJ)": -486.9, "CCSD(T)": -505.6, "ωB97M-V in C-PCM": -500.2}, "energy_without_thermal_terms_by_ωB97M-V_kJ_per_mol": -514.3}, "other_saddles_or_held_points": {"about": "These are the structures' own B3LYP-D4 energies, with no thermal terms, above the reactants' complex. None is on the paths above.", "list": [{"between": ["the products' complex", "intermediate 1"], "is_a_saddle": true, "energy_kJ_per_mol": 73.4, "changing_bonds_ang": ["Si–Si 2.51", "Si–O 2.65", "O–O 1.58", "O–H 1.41", "O–H 1.07"]}, {"between": ["the reactants' complex", "the products' complex"], "is_a_saddle": true, "energy_kJ_per_mol": 76.4, "changing_bonds_ang": ["Si–Si 2.50", "Si–O 1.77", "Si–O 2.64", "O–O 1.61", "O–H 1.55", "O–H 1.02", "O–H 1.10", "O–H 1.34"]}]}, "starts_in_the_search": 8511, "doubts": ["Some of these results are doubtful; see the notes after them."], "series": ["SiH₂(OH) bound to a larger piece of Si or SiGe, in which what changes is the group that leaves", "SiH₂(OH)–Si(SiH₃)₃ with each etchant"], "structures_ang": {"the separate cluster": ["O 1.822 -0.106 2.356", "Si 1.155 -1.218 1.306", "Si -0.151 0.014 -0.194", "Si -1.883 1.068 0.984", "Si 1.201 1.629 -1.225", "Si -1.049 -1.424 -1.813", "H 2.390 -0.429 3.073", "H 2.227 -1.968 0.597", "H 0.332 -2.208 2.053", "H -2.735 0.057 1.664", "H -2.736 1.860 0.059", "H -1.326 1.985 2.014", "H 0.416 2.407 -2.219", "H 2.340 0.979 -1.926", "H 1.745 2.571 -0.212", "H -1.889 -2.471 -1.175", "H 0.038 -2.091 -2.579", "H -1.894 -0.655 -2.764"], "the reactants' complex": ["O 1.166 -0.389 -0.642", "Si 0.389 -1.787 -0.171", "Si -1.661 -1.253 0.842", "Si -3.237 -0.648 -0.786", "Si -1.301 0.582 2.257", "Si -2.460 -3.085 2.068", "O 2.053 3.170 -0.832", "O 3.280 3.013 -1.574", "O 0.013 1.623 -1.869", "O 3.324 0.388 -2.217", "O 2.365 1.388 1.143", "H 0.632 0.330 -1.103", "H 0.188 -2.690 -1.336", "H 1.304 -2.454 0.787", "H -4.562 -0.403 -0.158", "H -2.813 0.596 -1.483", "H -3.387 -1.728 -1.797", "H -0.880 1.764 1.460", "H -2.549 0.930 2.988", "H -0.242 0.279 3.254", "H -1.488 -3.463 3.129", "H -3.756 -2.746 2.712", "H -2.668 -4.258 1.179", "H 2.208 2.611 -0.017", "H 3.258 2.057 -1.867", "H 0.676 2.289 -1.566", "H -0.832 1.899 -1.480", "H 2.612 -0.022 -1.675", "H 3.079 0.198 -3.135", "H 1.998 0.656 0.598", "H 3.294 1.153 1.289"], "saddle 1": ["O -0.897 2.145 0.776", "Si 0.210 1.753 -0.476", "Si 1.688 -0.095 -0.467", "Si 1.199 -1.875 -1.911", "Si 3.762 0.798 -1.104", "Si 1.985 -0.905 1.712", "O -2.509 1.024 -1.096", "O -1.195 0.411 -0.948", "O -1.691 0.296 2.644", "O -1.798 -1.344 0.628", "O -4.254 -1.099 -0.339", "H -0.651 2.951 1.256", "H 1.282 2.730 0.018", "H -0.054 2.367 -1.806", "H 2.335 -2.836 -1.977", "H 0.958 -1.369 -3.289", "H -0.008 -2.629 -1.480", "H 4.316 1.674 -0.037", "H 4.754 -0.279 -1.370", "H 3.635 1.614 -2.343", "H 2.075 0.228 2.673", "H 3.242 -1.696 1.823", "H 0.859 -1.778 2.135", "H -2.533 1.616 -0.314", "H -1.453 -0.554 -0.117", "H -0.992 0.158 3.302", "H -1.361 1.017 2.052", "H -2.761 -1.460 0.385", "H -1.780 -0.845 1.508", "H -4.513 -1.696 -1.058", "H -3.852 -0.320 -0.779"], "intermediate 1": ["O -1.037 2.509 0.710", "Si -0.067 1.998 -0.623", "Si 1.296 0.058 -0.698", "Si 0.669 -1.696 -2.118", "Si 3.384 0.828 -1.444", "Si 1.701 -0.724 1.472", "O -2.783 1.536 -1.143", "O -1.511 0.823 -1.012", "O -1.774 0.703 2.605", "O -2.359 -0.844 0.653", "O -1.459 -3.283 0.823", "H -0.664 3.277 1.167", "H 1.130 2.853 -0.157", "H -0.299 2.701 -1.919", "H 1.649 -2.818 -2.077", "H 0.615 -1.204 -3.522", "H -0.667 -2.253 -1.785", "H 4.069 1.630 -0.394", "H 4.287 -0.300 -1.807", "H 3.240 1.691 -2.649", "H 1.958 0.424 2.384", "H 2.898 -1.610 1.516", "H 0.555 -1.494 2.024", "H -2.784 2.083 -0.332", "H -1.931 -0.236 -0.092", "H -1.509 1.432 1.986", "H -2.544 1.039 3.090", "H -1.939 -1.765 0.691", "H -2.170 -0.338 1.523", "H -0.560 -3.334 1.186", "H -1.393 -3.687 -0.058"], "saddle 2": ["O 0.176 -0.116 2.461", "Si 0.115 -1.290 1.083", "Si 1.218 0.207 -0.424", "Si 3.343 0.630 0.475", "Si 1.591 -0.582 -2.597", "Si 0.230 2.319 -0.643", "O -0.775 -3.568 -0.203", "O -0.128 -2.283 -0.486", "O -3.239 0.746 0.344", "O -2.249 -0.864 -1.427", "O -1.934 1.341 2.299", "H 1.018 0.322 2.656", "H -1.336 -1.444 1.373", "H 1.007 -2.317 1.692", "H 4.194 -0.592 0.443", "H 3.233 1.058 1.899", "H 4.065 1.703 -0.263", "H 0.318 -0.784 -3.340", "H 2.335 -1.870 -2.593", "H 2.403 0.392 -3.383", "H 0.070 2.995 0.674", "H -1.112 2.240 -1.278", "H 1.078 3.197 -1.497", "H -0.011 -4.165 -0.120", "H -1.463 -1.410 -1.158", "H -4.047 0.305 0.655", "H -2.583 1.013 1.266", "H -1.974 -0.391 -2.228", "H -2.794 0.114 -0.326", "H -1.057 0.816 2.396", "H -1.696 2.281 2.249"], "intermediate 2": ["O 0.110 0.640 2.612", "Si 0.015 -1.194 1.135", "Si 1.286 0.109 -0.355", "Si 1.773 -1.096 -2.309", "Si 0.290 2.136 -0.980", "Si 3.335 0.584 0.684", "O -0.197 -2.509 -0.009", "O -0.936 -3.592 0.633", "O -2.222 -1.393 -1.633", "O -2.128 1.967 1.917", "O -3.402 0.587 -0.086", "H -0.669 1.216 2.380", "H -1.392 -0.898 1.457", "H 0.771 -1.840 2.228", "H 0.541 -1.395 -3.086", "H 2.677 -0.292 -3.177", "H 2.458 -2.377 -1.994", "H 1.152 2.788 -2.001", "H 0.160 3.060 0.176", "H -1.053 1.919 -1.575", "H 3.118 1.330 1.954", "H 4.064 -0.673 1.002", "H 4.193 1.413 -0.204", "H 0.872 1.234 2.688", "H -0.245 -4.272 0.733", "H -1.505 -1.867 -1.158", "H -1.790 -1.027 -2.420", "H -2.550 1.482 1.164", "H -1.973 2.864 1.586", "H -3.811 1.188 -0.726", "H -2.941 -0.093 -0.636"], "saddle 3": ["O -0.659 -1.211 2.495", "Si 0.637 -0.678 1.243", "Si 1.736 -0.084 -0.901", "Si 2.389 -1.844 -2.293", "Si 0.373 1.390 -2.100", "Si 3.672 1.099 -0.288", "O -0.248 -1.406 -0.012", "O -1.589 -2.256 0.421", "O -2.000 0.794 3.378", "O -3.124 -0.272 -0.743", "O -2.494 1.854 0.945", "H -1.303 -1.765 1.953", "H 1.734 -1.441 1.884", "H 0.551 0.732 1.708", "H 3.097 -2.894 -1.509", "H 1.205 -2.481 -2.932", "H 3.308 -1.411 -3.383", "H -0.159 2.445 -1.190", "H -0.800 0.675 -2.679", "H 1.074 2.080 -3.218", "H 4.385 1.663 -1.469", "H 3.338 2.235 0.617", "H 4.631 0.219 0.435", "H -1.201 -0.443 2.908", "H -2.244 -1.637 0.013", "H -2.237 1.225 2.512", "H -2.843 0.549 3.790", "H -4.078 -0.389 -0.875", "H -2.765 -0.107 -1.630", "H -1.675 2.239 0.597", "H -2.711 1.120 0.324"], "the products' complex": ["O 0.227 -1.788 1.811", "Si 0.748 -0.255 2.047", "Si 1.563 0.560 -0.828", "Si 1.622 -1.648 -1.641", "Si 0.486 1.944 -2.394", "Si 3.759 1.337 -0.497", "O 0.733 0.610 0.634", "O -2.394 -2.018 1.259", "O -3.239 0.297 2.374", "O -2.528 -0.751 -1.202", "O -1.988 1.539 0.253", "H -2.786 -1.252 1.759", "H -0.126 0.488 2.978", "H 2.138 -0.360 2.534", "H 2.293 -1.654 -2.968", "H 2.374 -2.543 -0.723", "H 0.243 -2.183 -1.803", "H 1.391 2.067 -3.568", "H 0.244 3.298 -1.831", "H -0.806 1.370 -2.850", "H 4.492 1.289 -1.790", "H 3.754 2.740 -0.001", "H 4.478 0.491 0.492", "H -0.737 -1.941 1.613", "H -2.886 -2.807 1.533", "H -2.793 0.843 1.678", "H -2.759 0.492 3.193", "H -1.783 -1.025 -1.759", "H -2.486 -1.339 -0.413", "H -1.044 1.415 0.464", "H -2.186 0.784 -0.353"]}, "notes_on_the_results": {"doubts": ["For intermediate 1: a further imaginary mode of 110i cm⁻¹ remained, though it was pushed along that mode and relaxed again."]}, "run_times": ["search by a learned potential (OrbMol-v2) plus a model of solvation (31 atoms): 681 s on 32 vCPUs (Intel Xeon).", "convergence of saddles, with the descents to their ends, by B3LYP-D4 in C-PCM water, in PySCF, 5 runs (31 atoms): 523 to 1,843 s each on 16 vCPUs (AMD EPYC, Intel Xeon).", "relaxation of the lowest candidates by B3LYP-D4 in C-PCM water, in PySCF, 7 runs (31 atoms): 74 to 706 s each on 16 vCPUs (AMD EPYC, Intel Xeon).", "vibrations by B3LYP-D4 in C-PCM water, in PySCF, 7 runs (31 atoms): 654 to 1,146 s each on 32 vCPUs (AMD EPYC, Intel Xeon).", "def2-TZVPD single points in PySCF, in four functionals in SMD water, and in ωB97M-V also in C-PCM and a vacuum, 9 runs (31 atoms): 605 to 964 s each on 8 vCPUs (AMD EPYC, Intel Xeon).", "search by a learned potential (OrbMol-v2) plus a model of solvation, 3 runs (13 to 19 atoms): 27 to 269 s each on 16 vCPUs (AMD EPYC).", "relaxation of the lowest candidates by B3LYP-D4 in C-PCM water, in PySCF, 2 runs (18 to 19 atoms): 91 to 293 s each on 8 vCPUs (AMD EPYC).", "vibrations by B3LYP-D4 in C-PCM water, in PySCF, 2 runs (18 to 19 atoms): 237 to 289 s each on 16 vCPUs (AMD EPYC).", "relaxation of the lowest candidates by B3LYP-D4 in C-PCM water, in PySCF, 3 runs (3 to 13 atoms): 17 to 130 s each on 4 vCPUs (AMD EPYC).", "vibrations by B3LYP-D4 in C-PCM water, in PySCF, 3 runs (3 to 13 atoms): 7 to 184 s each on 4 vCPUs (AMD EPYC, Intel Xeon).", "search by a learned potential (OrbMol-v2) plus a model of solvation, 2 runs (3 to 4 atoms): 10 to 60 s each on 4 vCPUs (AMD EPYC).", "def2-TZVPD single points in PySCF, in four functionals in SMD water, and in ωB97M-V also in C-PCM and a vacuum, 5 runs (3 to 19 atoms): 18 to 288 s each on 4 vCPUs (AMD EPYC, Intel Xeon)."]}